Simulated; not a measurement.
{"formula": "TlBe2WF8", "space_group": "R-3", "property": "effective masses", "method": {"name": "r²SCAN+U without spin–orbit coupling or phonons, as the bare bands' conductivity masses, averaged over each edge's carriers at 300 K", "program": "The DFT code and BoltzTraP2 26.3.1"}, "notes": ["A carrier's mass is the harmonic mean over directions.", "The distance to the next band is the least at one k-point, among the states within 0.1 eV of the edge.", "A density-of-states mass is that of one band with both spins which would hold as many carriers.", "Spin–orbit coupling on its heavy atoms can change the masses markedly.", "The moments are held in their order, which a real crystal may have lost at 300 K. Another order, even of nearly the same energy, can halve or double a heavy mass.", "Values are capped at 50 mₑ. A heavier mass is only rough, and the interpolation's noise can make it far too light.", "These masses can depend strongly on the U, and with the same U two codes differed by a quarter in one of our tests. Real carriers in such a crystal may hop as small polarons, which are left out.", "Coordinates of k are in the reciprocal axes of the conventional cell.", "The remaining notes are on the crystal's structure and ground state.", "The gap in r²SCAN+U may be too narrow, but a U on Mo or W can also open a gap in a crystal that is really a metal.", "The magnetic orders were compared without spin–orbit coupling, which is strong on W, and can change which is lowest.", "r²SCAN+U can choose the wrong magnetic order, or give one to a crystal that really has none."], "caution": "Some of these results are doubtful; see the notes after them.", "structure": {"cell": {"a": 4.858, "c": 24.771}, "sites": [["Tl", "3a", 0, 0, 0], ["Be", "6c", 0, 0, 0.2418], ["W", "3b", 0, 0, 0.5], ["F", "6c", 0, 0, 0.3017], ["F", "18f", 0.0181, 0.309, 0.218]], "relaxed_in": "r²SCAN+U (U = 3 eV on W)", "starting_structure": "a calculated one from the Alexandria database"}, "values": {"electron_mass_mₑ": 0.66, "electron_masses_by_direction_mₑ": {"in the ab plane": 0.78, "along c": 0.51}, "electron_density_of_states_mass_mₑ": 0.42, "effective_density_of_conduction_states_at_300_K_per_cm3": 6.8e+18, "conduction_bottom_at": "zone-boundary point k = (0, 0, 1.5)", "distance_to_the_next_conduction_band_of_its_spin_eV": 2.02, "distance_to_the_conduction_bottom_of_the_other_spin_eV": 0.25, "hole_mass_mₑ": 12, "hole_masses_by_direction_mₑ": {"in the ab plane": 8.7, "along c": "over 50"}, "hole_density_of_states_mass_mₑ": 5.4, "effective_density_of_valence_states_at_300_K_per_cm3": 3.1e+20, "valence_top_at": "Γ", "distance_to_the_next_valence_band_of_its_spin_eV": 0.2, "distance_to_the_valence_top_of_the_other_spin_eV": 1.52}, "ground_state": {"method": "r²SCAN+U", "program": "dft", "energy_above_hull_meV_per_atom": 30, "magnetic_order": "ferromagnetic", "kind_of_order_is_decided_in_this_method": false}, "notes_on_the_results": {"notes": ["Holes, whose edge lies at Γ: 8.73 mₑ in the ab plane and 62 along c, with a harmonic mean of 12.2. Their density-of-states mass, that of one band with both spins which would hold as many carriers as all their valleys do, is 5.39 mₑ. At the edge's own wavevector, the next band of its spin lies 0.29 eV lower. Among the states within 0.1 eV of the edge, that vertical distance falls to about 0.20 eV. The other spin's edge lies about 1.52 eV lower.", "The remaining notes are on the crystal's structure and ground state.", "The lowest calculated mixture of competing phases rests on the fitted energy of W, with which that metal's compounds are usually off by 0.1 eV for each of its atoms, and seldom by over 0.3. Alloys and other metal-rich compounds of W are left out in r²SCAN+U, and one of them might lower the mixture.", "The magnetic order is undecided, since the lowest states are too close to rank with confidence.", "The gap depends on the order: in r²SCAN+U and on the same k-points, another state, with opposed spins and no net moment, has a gap that is 0.19 eV wider."], "on_the_method": {"known_error": "We have no test on magnets or on bands as narrow as its holes', whose masses depend strongly on the functional and the U, and whose real carriers often hop as small polarons."}}, "run_times": {"this_property": ["r²SCAN+U single point with band energies, 5 runs (12 atoms, 256 k-points, spin-polarised): from 12 s (bands at 58 k-points) to 28 s (bands at 320 k-points) on 16 vCPUs (Intel Xeon), summing to 89 s.", "BoltzTraP2, band interpolation and Boltzmann transport (12 atoms, 5 bands, 203 irreducible k-points): 6 s on 4 vCPUs (Intel Xeon).", "Together these used 24 vCPU-minutes."]}}